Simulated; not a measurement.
{"formula": "Li4MgReO6", "space_group": "C2", "property": "relaxed structure and formation energy", "method": {"name": "r²SCAN", "program": "dft", "known_error": "On oxides and halides in our tests, it missed measured formation enthalpies by 0.07 eV per atom and volumes by 1% on average. Its competing phases and elements may have used any of our builds. Put on one zero, their energies agreed within 0.13 meV per atom in nine of ten, but about one magnetic run in fifty ended in another state."}, "notes": ["A learned potential took the relaxation's first steps, and DFT finished it. No distortion of lower symmetry was looked for, except any that an order of spins or orbitals brings, so the crystal may be unstable against one.", "The values with spin–orbit coupling rest on a further run, with no atom moved and the spins started along c. All the others leave it out.", "The hull is built from a list of measured and predicted phases of these elements, in the same method. Most of those were relaxed by a learned potential and then loosely by DFT, which in a few left the potential's cell as it was.", "In our tests the cohesive energies of 22 transition metals missed by 0.4 eV per atom on average, and a compound carries its elements' errors in proportion.", "A label such as Li1 counts that element's sites, in the structure's order.", "The formation energy is relative to bcc Li, hcp Mg, hcp Re and O₂ molecules.", "Our list of phases has no other structure of this formula, so none was compared.", "Its gap is called direct or indirect in the zone of the magnetic cell, which is twice as large as the crystal's primitive cell and folds its bands.", "The magnetic orders were compared without spin–orbit coupling, which is strong on Re, and can change which is lowest.", "r²SCAN can choose the wrong magnetic order, or give one to a crystal that really has none."], "caution": "Some of these results are doubtful; see the notes after them.", "structure": {"cell": {"a": 5.071, "b": 8.881, "c": 5.042, "beta": 109.24}, "sites": [["Li", "2a", 0, 0, 0], ["Li", "2a", 0, 0.3121, 0], ["Li", "2a", 0, 0.6736, 0], ["Li", "2b", 0, 0.1683, 0.5], ["Mg", "2b", 0, 0.8257, 0.5], ["Re", "2b", 0, 0.4963, 0.5], ["O", "4c", 0.2285, 0.6542, 0.7371], ["O", "4c", 0.2301, 0.4918, 0.2775], ["O", "4c", 0.2403, 0.341, 0.7354]], "relaxed_in": "r²SCAN", "before_relaxation": {"source": "a calculated one from the Open Quantum Materials Database", "space_group": "C2", "cell": {"a": 5.098, "b": 8.82, "c": 5.054, "beta": 109.95}, "sites": [["Li", "2a", 0, 0, 0], ["Li", "2a", 0, 0.3174, 0], ["Li", "2a", 0, 0.6636, 0], ["Li", "2b", 0, 0.1609, 0.5], ["Mg", "2b", 0, 0.8264, 0.5], ["Re", "2b", 0, 0.4933, 0.5], ["O", "4c", 0.2308, 0.6528, 0.7368], ["O", "4c", 0.2343, 0.4909, 0.2698], ["O", "4c", 0.2411, 0.3386, 0.7358]]}}, "values": {"formation_energy_eV_per_atom": -2.23, "energy_above_hull_meV_per_atom": 24, "cohesive_energy_eV_per_atom": 4.95, "band_gap_eV": 0.44, "gap_is_direct": false, "least_direct_gap_eV": 0.48, "density_g_per_cm3": 5.18, "volume_Å3_per_atom": 8.93, "magnetic_order": "antiferromagnetic", "kind_of_order_is_decided_in_this_method": true, "net_moment_μB_per_formula_unit": 0.0, "formation_energy_with_spin_orbit_eV_per_atom": -2.227, "band_gap_with_spin_orbit_eV": 0.42, "dimensions_of_bonding": 3, "is_polar": true, "nearest_neighbours_Å": {"Re–O": 1.87, "Li–O": 2.03, "Mg–O": 2.04}, "neighbours": {"Li1, Li2 and Li3": "6 O at 2.03 to 2.26 Å [LiO₆ octahedron, angles 79 to 98°]", "Li4": "6 O (2 at 2.07, 2 at 2.10 and 2 at 2.14 Å) [LiO₆ octahedron, angles 80 to 95°]", "Mg": "6 O (2 at 2.04, 2 at 2.05 and 2 at 2.07 Å) [MgO₆ octahedron, angles 80 to 94°]", "Re": "6 O (2 at 1.87 and 4 at 1.96 Å) [ReO₆ octahedron]", "O1, O2 and O3": "1 Re at 1.87 to 1.96 Å, 4 Li at 2.03 to 2.26 Å and 1 Mg at 2.04 to 2.07 Å"}, "shortest_distances_of_other_pairs_Å": {"Li–Li": 2.77, "Li–Mg": 2.86, "Li–Re": 2.91, "Mg–Re": 2.93}, "lowest_mixture_of_other_formulas": [{"formula": "Li5ReO6", "space_group": "C2/m", "share_of_atoms": 0.773, "formation_energy_eV_per_atom": -2.145, "structure_is_from": "the Materials Project"}, {"formula": "MgO", "space_group": "Fm-3m", "share_of_atoms": 0.167, "formation_energy_eV_per_atom": -2.973, "structure_is_from": "the Materials Project"}, {"formula": "Li3Re3O8", "space_group": "R3m", "share_of_atoms": 0.053, "formation_energy_eV_per_atom": -1.903, "structure_is_from": "our own calculations"}, {"formula": "Re", "share_of_atoms": 0.008}], "energy_above_that_mixture_meV_per_atom": 24}, "notes_on_the_results": {"notes": ["Through their 6 O, Li1 to Li3 each share edges with 8 Li, 2 Mg and 2 Re, and corners with 2 Li (Li–O–Li 170 to 175°), 2 Mg and 2 Re. Through its 6 O, Li4 shares edges with 6 Li, 3 Mg and 3 Re, and corners with 6 Li (Li–O–Li 170 to 175°). Through its 6 O, Mg shares edges with 9 Li and 3 Re, and corners with 6 Li. Through its 6 O, Re shares edges with 9 Li and 3 Mg, and corners with 6 Li.", "Without a U, the gap in r²SCAN of a compound with moments on an open d shell can be several times too narrow."]}, "run_times": {"relaxation_and_ground_state": ["The learned potential PET-MAD, first guess at the structure, which DFT may not use (12 atoms): 10 s on 4 vCPUs (AMD EPYC).", "r²SCAN single point, 4 runs (12 atoms): from 16 s (192 k-points, light settings) to 29 s (100 k-points, spin-polarised) on 4 vCPUs (Intel Xeon), summing to 98 s.", "r²SCAN single point, 9 runs (spin-polarised): from 10 s (24 atoms, 96 k-points, light settings) to 28 s (24 atoms, 225 k-points) on 16 vCPUs (Intel Xeon), summing to 2.9 min.", "r²SCAN relaxation (12 atoms, 360 k-points, spin-polarised, 8 steps): 88 s on 16 vCPUs (Intel Xeon).", "r²SCAN single point with band energies, 4 runs (24 atoms, spin-polarised): from 22 s (60 k-points, bands at 14 k-points) to 58 s (225 k-points, bands at 182 k-points) on 16 vCPUs (Intel Xeon), summing to 2.5 min.", "r²SCAN+SOC single point with band energies (24 atoms, 60 k-points, bands at 14 k-points): 43 s on 16 vCPUs (Intel Xeon).", "Together these used 2.1 vCPU-hours."]}}